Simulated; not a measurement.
{"formula": "LiHgRhF6", "space_group": "P-31c", "property": "band gap", "method": {"name": "HSE06, without phonons or spin–orbit coupling, but for the values that name the coupling", "program": "dft", "known_error": "In our tests on 13 compounds of Ru, Rh or Os without moments, to which it gave under 2.3 eV, HSE06's gap was always wider than the measured one, by 0.35 eV on average."}, "notes": ["If this gap lies between the filled and the empty d levels of Rh, excitations within that shell can absorb light far below it.", "The change that spin–orbit coupling makes to the gap is from HSE06 made self-consistent with it."], "values": {"band_gap_eV": 3.59, "gap_type": "direct", "valence_top_at": "Γ", "conduction_bottom_at": "Γ", "least_direct_gap_eV": 3.59, "band_gap_with_spin_orbit_eV": 3.5, "least_direct_gap_with_spin_orbit_eV": 3.5}, "structure": {"cell": {"a": 5.173, "c": 9.952}, "sites": [["Li", "2c", "1/3", "2/3", 0.25], ["Hg", "2b", 0, 0, 0], ["Rh", "2d", "2/3", "1/3", 0.25], ["F", "12i", 0.0045, 0.3591, 0.64]], "relaxed_in": "r²SCAN", "starting_structure": "a calculated one from the Alexandria database"}, "ground_state": {"method": "r²SCAN", "program": "dft", "energy_above_hull_meV_per_atom": 0, "band_gap_eV": 1.9, "band_gap_with_spin_orbit_eV": 1.83, "magnetic_order": "none"}, "run_times": {"this_property": ["HSE06 single point with band energies, 2 runs (18 atoms): 24 s (48 k-points, bands at 4 k-points) and 25 s (32 k-points, bands at 1 k-point) on 16 vCPUs.", "HSE06+SOC single point with band energies (18 atoms, 32 k-points, bands at 1 k-point): 74 s on 32 vCPUs (Intel Xeon).", "Together these used 53 vCPU-minutes."]}}